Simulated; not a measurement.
{"formula": "KCu2P", "space_group": "I4_1/amd", "property": "effective masses", "method": {"name": "r²SCAN without spin–orbit coupling or phonons, as the bare bands' conductivity masses, averaged over each edge's carriers at 300 K", "program": "The DFT code and BoltzTraP2 26.3.1"}, "notes": ["A carrier's mass is the harmonic mean over directions.", "The distance to the next band is the least at one k-point, among the states within 0.1 eV of the edge.", "Spin–orbit coupling splits a degenerate valence top, and can make the holes' density-of-states mass lighter."], "caution": "Some of these results are doubtful; see the notes after them.", "structure": {"origin_choice": 2, "cell": {"a": 5.174, "c": 14.113}, "sites": [["K", "4a", 0, 0.75, 0.125], ["Cu", "8d", 0, 0, 0.5], ["P", "4b", 0, 0.25, 0.375]], "relaxed_in": "r²SCAN", "starting_structure": "a calculated one from the Alexandria database"}, "values": {"electron_mass_mₑ": 0.23, "electron_masses_by_direction_mₑ": {"in the ab plane": 0.15, "along c": 5.4}, "electron_density_of_states_mass_mₑ": 0.48, "effective_density_of_conduction_states_at_300_K_per_cm3": 8.3e+18, "conduction_bottom_at": "Γ", "distance_to_the_next_conduction_band_eV": 0.24, "hole_mass_mₑ": 0.48, "hole_masses_by_direction_mₑ": {"in the ab plane": 0.37, "along c": 1.2}, "hole_density_of_states_mass_mₑ": 1.4, "effective_density_of_valence_states_at_300_K_per_cm3": 4.1e+19, "valence_top_at": "Γ", "distance_to_the_next_valence_band_eV": 0.0}, "ground_state": {"method": "r²SCAN", "program": "dft", "energy_above_hull_meV_per_atom": 86, "magnetic_order": "none"}, "notes_on_the_results": {"notes": ["Two bands meet at the valence top, to within 5 meV.", "The gap of these bands, 0.81 eV, is well under HSE06's with spin–orbit coupling, 1.40, so a light band's mass is probably too light.", "The remaining notes are on the crystal's structure and ground state.", "Another structure of this formula, one from our own calculations in space group Cmcm, lies 82 meV per atom below the crystal.", "At its size, the gap in r²SCAN is typically 20 to 40% too narrow, by our tests, and can be under half the real one."], "on_the_method": {"known_error": "These bands' gap is far from HSE06's, which our tests don't cover, and a light band's mass can then be off by a factor of two or more."}}, "run_times": {"this_property": ["r²SCAN single point with band energies, 2 runs (8 atoms, 147 k-points): 10 s (bands at 34 k-points) and 18 s (bands at 139 k-points) on 4 vCPUs (Intel Xeon).", "r²SCAN single point with band energies, 4 runs (8 atoms, 147 k-points): from 10 s to 35 s (both of those: bands at 320 k-points) on 16 vCPUs (Intel Xeon), summing to 71 s.", "BoltzTraP2, band interpolation and Boltzmann transport (8 atoms, 4 bands, 632 irreducible k-points): 14 s on 4 vCPUs (Intel Xeon).", "Together these used 22 vCPU-minutes."]}}